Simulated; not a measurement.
{"formula": "USbN", "space_group": "P4/nmm", "property": "magnetic ground state among collinear orders", "method": {"name": "r²SCAN", "program": "dft", "known_error": "On compounds of Ce, Yb and the actinides in our tests, it told rightly whether a magnet has a net moment or is an antiferromagnet in 29 of 41, and gave moments to 30 of 43 that have no magnetic order. Its competing phases and elements may have used any of our builds. Put on one zero, their energies agreed within 0.13 meV per atom in nine of ten, but about one magnetic run in fifty ended in another state."}, "notes": ["The moments are spins alone, and a site's is that within a sphere whose radius is about 0.4 of its atom's shortest bond.", "The values with spin–orbit coupling rest on a further run, with no atom moved and the spins started along c. All the others leave it out. A small change in an actinide's spin doesn't show that the coupling matters little.", "A partly filled 5f shell has several states in r²SCAN, and a calculation can end in one that is up to 0.1 eV per atom above the lowest, with another gap and another ranking of the magnetic orders. In our tests, r²SCAN's volumes for metals with moments on uranium ran from 4% too small to 7% too large. In our tests against measurement, r²SCAN bound U₂N₃ too strongly, by 0.12 to 0.15 eV per atom, though it had UN's formation energy right.", "The moments on uranium are the spins alone, without the orbital moment, which opposes the spin and is usually as large or larger. The real moments on uranium, and their order, may be quite different, and in many such metals they vanish.", "DFT can miss strong correlation in the 5f bands of uranium, so the real states at the Fermi level may be quite different.", "r²SCAN can give a metal moments that are too large, or that the real one lacks, and can choose the wrong order."], "caution": "Some of these results are doubtful; see the notes after them.", "structure": {"origin_choice": 2, "cell": {"a": 3.923, "c": 7.615}, "sites": [["U", "2c", 0.25, 0.25, 0.1487], ["Sb", "2c", 0.25, 0.25, 0.5978], ["N", "2a", 0.75, 0.25, 0]], "relaxed_in": "r²SCAN", "starting_structure": "a calculated one from the Alexandria database"}, "values": {"magnetic_order": "antiferromagnetic", "kind_of_order_is_decided_in_this_method": true, "net_moment_μB_per_formula_unit": 0.0, "site_moments_μB": {"U": [1.4, -1.4], "Sb": [0.08, -0.08], "N": [0.12, -0.12]}, "with_spin_orbit": {"sizes_of_spin_moments_μB": {"U": 1.22}}, "without_it_on_the_same_k_points": {"sizes_of_spin_moments_μB": {"U": 1.41}}, "list_of_orders": [{"order": "the ground state's order (spins opposed in none of the U–U pairs at 3.59 Å, none at 3.94 Å and all at 6.06 Å)", "energy_meV_per_magnetic_atom": -8.4}, {"order": "parallel spins", "energy_meV_per_magnetic_atom": 0}, {"order": "spins opposed in half of the U–U pairs at 3.59 Å, half at 3.94 Å and half at 6.06 Å", "energy_meV_per_magnetic_atom": 5.2}, {"order": "spins opposed in all of the U–U pairs at 3.59 Å, none at 3.94 Å and all at 6.06 Å", "energy_meV_per_magnetic_atom": 38}]}, "ground_state": {"method": "r²SCAN", "program": "dft", "energy_above_hull_meV_per_atom": 65}, "notes_on_the_results": {"notes": ["By their coarse meshes of k-points, the list's energies can be several meV off.", "Spins are parallel out to 5.55 Å, and opposed in all of the U–U pairs at 6.03 Å and in none at 6.60 Å. The spins form (001) layers 2.3 to 5.4 Å apart, two up and two down.", "This is the lowest state found from seven collinear starts. The list's distances and energies, per U, are from rougher runs with fewer k-points, on the structure relaxed from parallel spins. With the two compared states relaxed and with the full k-points, this state lies 12.7 meV per U below parallel spins. The list leaves out further states, from +50 up.", "Spin–orbit coupling takes the ground state's density of states at the Fermi level from 0.74 to 1.05 per eV per atom. So large a change may come from a sharp peak, and is then unreliable."]}}